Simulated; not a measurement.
{"title": "Selective deposition: binding and first reactions of MoO₂Br₂ [dibromodioxomolybdenum] on amorphous Al₂O₃ with 7.2 OH per nm²", "notation": "A star marks what is bound to the surface.", "series": [{"series": "Selective deposition: MoO₂Br₂ [dibromodioxomolybdenum] on each surface", "what_changes": "the surface"}, {"series": "Selective deposition: each precursor on amorphous Al₂O₃ with 7.2 OH per nm²", "what_changes": "the precursor"}], "method": {"slab": "The slab was cut from a glass that the learned potential PET-MAD-S 1.6 quenched from the melt, and that r²SCAN+rVV10 relaxed to zero stress. Its lower part is held, and carries three split water molecules. That potential placed the water, and annealed the slab, and r²SCAN+rVV10 then chose among several forms. For this record DFT relaxed all but the 52 held atoms of the slab's 111 (Al₃₆H₁₄O₆₁), in a periodic cell of 10.36 by 10.70 Å at 90° (1.11 nm²) that is 30 Å high.", "dft": "Plane-wave PAW DFT, with a cutoff of 540 eV (around which the plane waves fade out), the Γ point alone, Gaussian smearing of 0.01 eV and a dipole correction. Each gas is one molecule in a box, at the same cutoff. Structures were converged on r²SCAN+rVV10's own forces, to 0.03 eV/Å unless a doubt says otherwise, by our optimiser, in which a learned potential only chooses the next point. Each energy is then a single point with a search for lower electronic states, magnetic ones included. The values in HSE06-D3(BJ), optB88-vdW, rev-vdW-DF2 and ωB97M-V are such single points on r²SCAN+rVV10's structures, and not those methods' own minima or saddles. ωB97M-V was run only where r²SCAN+rVV10 gives the slab a gap of over 1.2 eV in all the states concerned.", "search_for_poses": "Poses of the whole molecule were proposed by the learned potential PET-MAD-S 1.6.0 and another learned potential, from 208 starts and by brief heating. DFT relaxed 7 of the lowest. The bound state is the lowest that stayed whole, of those and of the reactions' own starts, and a lower one may exist.", "search_for_reactions": "The sorts of reaction were chosen by rule, from the molecule's groups and the face's sites. Each was searched with the potential PET-MAD (PET-MAD-S 1.6, learned from r²SCAN without spin), with D3(BJ) added, from many docked starts at a few sites of each kind and from the lowest poses, by climbing from half-made bonds and by driving them. A second search with a learned potential proposed further paths. DFT followed the likeliest paths of the likeliest sorts, going by their tops and by how firmly their products are held. A product is its own path's, and a lower one may lie at another site. A saddle has a negative curvature in DFT, and was followed down on both sides. No barrier was searched for between the gas, the bound state and a path's own start, unless its outcome or doubts say so. A lower path, or another reaction altogether, may exist.", "warnings": "The optimiser's points go through the program's interface for dynamics, which can warn of a trajectory's energy whenever the search jumps to an unrelated structure. A real change of electronic state at a given structure shows against its single point, and is then listed as a doubt.", "states": "All of these are r²SCAN+rVV10's, unless a key names another method. An atom's number is its place in the cell, and a bonded neighbour is any atom within about 1.3 times the sum of the covalent radii, which at a saddle can be a mere contact. Energies count from the surface before the step, with any arriving gas far away. An imaginary wavenumber is from DFT's curvature along a direction that the optimiser's model gave, so its size is a lower limit. A slab's gap and edges are those of the whole thin slab at its k-points, surface states and underside included, so they aren't the material's own. Where a molecule has no bound empty level, its LUMO is a state of its box. The dipole is the whole cell's, and is positive where its positive end is on top. Lists of vibrations hold the other atoms still, and so can give a smaller imaginary one. Positions are those of the molecule and the atoms that hold it, with the vacuum along +z."}, "known_errors": ["This method's transition states missed our check against measurements: r²SCAN+rVV10 put 18 of 19, mostly of small molecules on silicon and metals, lower against the gas than experiments do, and was off by 0.38 eV on average (76% of their mean size, or 3.7 decades in a rate at 250 °C), and rev-vdW-DF2 by 0.30 eV (59%). A second check judged r²SCAN+rVV10's mean errors by pass marks that we fixed beforehand. Its measurements are mostly of small molecules, and its desorptions mostly of weakly bound ones, near 200 K. The 55 free-energy barriers to desorption from metals were 22% off, mostly too high, which passes, but is no better than guessing one value for all (rev-vdW-DF2 was 30% off, mostly too low, and misses). Without Au and Ag r²SCAN+rVV10's error is 32%, which would miss. The 31 on bare oxides and graphite were 18% off, which passes (rev-vdW-DF2 was 29% off, and misses). The 20 prefactors of desorption were 1.5 decades off, mostly too high, which only just passes, but is no better than guessing one value for all. The 16 free-energy barriers to a first reaction on metals were 26% off, mostly too low, which misses (rev-vdW-DF2 was 26% off, mostly too low, and misses). The 14 free-energy barriers to a layer's decomposition on metals were 51% off, mostly too high, which misses, and is no better than guessing one value for all (rev-vdW-DF2 was 50% off, and misses). The worst was four times too high, in a perfect layer that left its fragments no free site, and 3 more layers gave no value. The 10 chances that a precursor reacts at a collision were 4.2 decades off, too high in 8, which misses, and is no better than guessing one value for all (rev-vdW-DF2 was 4.0 decades off, too high in 8, and misses). About half of those references are our estimates from the dose that saturates a face, whereas the calculation is for its best site. The 12 chances that H₂ or CH₄ reacts at a collision with a metal were 1.6 decades off, too high in 12, which passes (rev-vdW-DF2 was 1.0 decades off, too high in 10, and passes). The 43 full layers' densities were 27% off, which misses. On metals the outcome was right for 42 of 43 molecules that react on heating, and 18 of 27 that leave whole, which misses. Another 5 of its slowest cases hadn't ended. No rate was checked for a precursor of Mo, Ru or Hf, on a native oxide, or for any precursor on a layer.", "In r²SCAN+rVV10, 39 bound states moved by 0.02 eV on average (1% of the binding), and by 0.2 eV at most. The tops of 34 fastest reactions moved by 0.11 eV (11% of the barrier): four were lower by 0.1 to 0.5 eV, and three were higher, the worst by 0.8 and 1.2 eV. Once a slower reaction's top fell by 0.5 eV, which made it the fastest. Both searches share their potentials and their rules for sites, so they can miss the same path.", "Outside the rates, energies are electronic ones, extrapolated to no smearing, with no zero-point, thermal or entropy terms and no spin–orbit coupling. They hold for this slab and coverage, and the slab's size wasn't varied for this case.", "The face is one ideal slab, without steps, defects or impurities other than any that its description names, and it carries one such molecule in each cell.", "These are calculated steps on ideal slabs, and no forecast of whether or where a film grows, even where the methods agree. A rule that we built on such steps called 22 of 50 published cases of selective deposition rightly (44%), where always saying “no selectivity” gets 25.", "The Al₂O₃ slab isn't in its lowest form. The values here count from the slab as it was prepared, unless they say otherwise."], "doubts": ["This is one patch of 1.1 nm² of one glass, whose sites differ from each other and from other patches'.", "Some of these results are doubtful; see the notes after them."], "binding": {"value": {"quantity": "adsorption energy, which is negative where it binds. With its sign turned it's the barrier to desorption, if none lies in the way of adsorption", "eV": {"r²SCAN+rVV10": -1.74, "HSE06-D3(BJ)": -1.93, "optB88-vdW": -1.64, "rev-vdW-DF2": -1.42, "ωB97M-V": -1.8}, "agreement": "The slab's 5 methods with dispersion agree on the sign, and span 0.51 eV, or 29% of r²SCAN+rVV10's value."}, "relaxed_poses_above_the_lowest_in_r²SCAN+rVV10_eV": "0.00, 0.00, 0.09, 0.09, 0.28, 0.28, 0.31. These are the relaxations' own energies, before any search for a lower magnetic state.", "held_by": "1 bond between its Mo and the face's O and 2 hydrogen bonds between its Br and the face's H", "shortest_distances_Å": {"its Mo to the face's O": 2.11, "its Br to the face's H": 2.46}, "its_most_stretched_bond": "Mo–Br, by 6%", "states": {"the surface alone": {"bonded_neighbours_Å": {"Al63": "O66 1.78, O48 1.82, O79 1.82, O77 1.85, O52 1.96", "O106": "H107 0.96, Al75 1.71"}, "bader_charges_e": {"Al63": 2.6, "O106": -1.44}, "gap_eV": {"r²SCAN+rVV10": 4.59, "HSE06-D3(BJ)": 5.68}, "band_edges_from_the_vacuum_eV": {"r²SCAN+rVV10": {"highest_filled": -6.72, "lowest_empty": -2.14}, "HSE06-D3(BJ)": {"highest_filled": -7.6, "lowest_empty": -1.92}}, "dipole_e_Å": -0.24}, "the free molecule": {"bonded_neighbours_Å": {"Mo112": "O114 1.68, O113 1.68, Br115 2.39, Br116 2.39", "O113": "Mo112 1.68"}, "bader_charges_e": {"Mo112": 2.33, "O113": -0.75}, "homo_lumo_gap_eV": {"r²SCAN+rVV10": 3.8, "HSE06-D3(BJ)": 4.56}}, "the bound molecule": {"bonded_neighbours_Å": {"Al63": "O66 1.79, O79 1.80, O48 1.86, O77 1.87, O52 1.96", "O106": "H107 0.97, Al75 1.83, Mo112 2.11", "Mo112": "O114 1.68, O113 1.71, O106 2.11, Br115 2.47, Br116 2.53", "O113": "Mo112 1.71"}, "bader_charges_e": {"Al63": 2.6, "O106": -1.35, "Mo112": 2.47, "O113": -0.88, "sum over the atoms from the gas": -0.18}, "gap_eV": {"r²SCAN+rVV10": 2.31, "HSE06-D3(BJ)": 3.38}, "dipole_e_Å": -0.5}}, "vibrations": {"method": "r²SCAN+rVV10, harmonic, with imaginary wavenumbers written as negative", "moving_atoms": "H2Br2MoO5", "zero_point_energy_less_the_reactants_eV": 0.07, "wavenumbers_per_cm": [3736, 2742, 1337, 1016, 999, 960, 935, 764, 650, 561, 496, 483, 453, 409, 384, 361, 297, 281, 270, 249, 197, 189, 159, 110, 89, 74, 65, 38, 27, 12]}, "positions_Å": "O48 -0.62 1.30 12.22; O52 2.30 1.46 13.22; Al63 0.43 1.21 13.76; O66 0.98 -0.47 13.53; Al75 -1.22 2.50 15.62; O77 -0.99 0.83 14.92; O79 0.16 2.89 14.34; O106 -0.19 2.54 17.14; H107 -0.23 3.36 17.64; Mo112 1.61 1.52 17.56; O113 1.59 1.10 15.90; O114 0.87 0.29 18.42; Br115 4.01 1.10 17.97; Br116 1.94 3.73 18.74"}, "reactions": [{"sort": "exchange of its Br with the face's O–H", "equation": "O–H* + MoO₂Br₂ → O–MoO₂Br* + HBr", "reacting_bonds": {"where_the_path's_search_began": "at an OH bonded to one Al, with that group's own hydrogen", "bonds_to_form": ["H107–Br116", "Mo112–O106"], "bonds_to_break": ["O106–H107"], "bonds_free_to_break_or_stay": ["Mo112–Br116"]}, "outcome": "One saddle was found on the path. At the path's start a proton had already moved. Driven back in DFT, that crossed a saddle at about -1.64 eV in r²SCAN+rVV10, which isn't clearly above the rest of the path.", "doubts": ["Some of these results are doubtful; see the notes after them."], "values": [{"quantity": "barrier, from the bound molecule to the highest saddle", "eV": {"r²SCAN+rVV10": 0.71, "HSE06-D3(BJ)": 0.77, "optB88-vdW": 0.69, "rev-vdW-DF2": 0.66, "ωB97M-V": 0.87}, "agreement": "The slab's 5 methods with dispersion span 0.21 eV, or 30% of r²SCAN+rVV10's value."}, {"quantity": "energy of the highest saddle, from the reactants apart", "eV": {"r²SCAN+rVV10": -1.02, "HSE06-D3(BJ)": -1.16, "optB88-vdW": -0.95, "rev-vdW-DF2": -0.76, "ωB97M-V": -0.92}, "agreement": "The slab's 5 methods with dispersion agree on the sign, and span 0.40 eV, or 39% of r²SCAN+rVV10's value."}, {"quantity": "reaction energy with all the products on the surface, from the reactants apart", "eV": {"r²SCAN+rVV10": -1.47, "HSE06-D3(BJ)": -1.64, "optB88-vdW": -1.46, "rev-vdW-DF2": -1.25, "ωB97M-V": -1.48}, "agreement": "The slab's 5 methods with dispersion agree on the sign, and span 0.39 eV, or 27% of r²SCAN+rVV10's value."}, {"quantity": "reaction energy with the by-product in the gas, from the reactants apart", "eV": {"r²SCAN+rVV10": -0.97, "HSE06-D3(BJ)": -1.08, "optB88-vdW": -0.93, "rev-vdW-DF2": -0.8, "ωB97M-V": -1.01}, "agreement": "The slab's 5 methods with dispersion agree on the sign, and span 0.28 eV, or 29% of r²SCAN+rVV10's value."}, {"quantity": "desorption energy of the by-product, which includes the surface's relaxation afterwards, with no barrier searched for", "eV": {"r²SCAN+rVV10": 0.51, "HSE06-D3(BJ)": 0.56, "optB88-vdW": 0.53, "rev-vdW-DF2": 0.45, "ωB97M-V": 0.48}, "agreement": "The slab's 5 methods with dispersion agree on the sign, and span 0.11 eV, or 22% of r²SCAN+rVV10's value."}], "states": [{"state": "the path's start", "is": "a minimum", "energy_eV": -1.74, "lengths_Å": {"H107–Br116": 2.46, "Mo112–O106": 2.11, "O106–H107": 0.97, "Mo112–Br116": 2.53}, "bonded_neighbours_Å": {"O106": "H107 0.97, Al75 1.83, Mo112 2.11", "H107": "O106 0.97", "Mo112": "O114 1.68, O113 1.71, O106 2.11, Br115 2.47, Br116 2.53", "Br116": "Mo112 2.53"}, "bader_charges_e": {"O106": -1.35, "H107": 0.62, "Mo112": 2.47, "Br116": -0.53, "sum over the atoms from the gas": -0.18}, "gap_eV": {"r²SCAN+rVV10": 2.3, "HSE06-D3(BJ)": 3.36}, "dipole_e_Å": -0.51, "other_bonds_since_the_reactants": "O69–H108 formed, and O79–H108 parted"}, {"state": "the saddle", "is": "a saddle", "energy_eV": -1.02, "lengths_Å": {"H107–Br116": 1.72, "Mo112–O106": 1.9, "O106–H107": 1.2, "Mo112–Br116": 3.45}, "angles_deg": {"O106–H107–Br116": 161, "Mo112–Br116–H107": 41, "H107–O106–Mo112": 101, "Br116–Mo112–O106": 57}, "imaginary_wavenumber_per_cm": 439, "bonded_neighbours_Å": {"O106": "H107 1.20, Al75 1.86, Mo112 1.90", "H107": "O106 1.20, Br116 1.72", "Mo112": "O114 1.69, O113 1.69, O106 1.90, Br115 2.39", "Br116": "H107 1.72"}, "bader_charges_e": {"O106": -1.27, "H107": 0.49, "Mo112": 2.52, "Br116": -0.59}, "gap_eV": {"r²SCAN+rVV10": 2.32, "HSE06-D3(BJ)": 3.13}, "dipole_e_Å": -0.48, "other_bonds_since_the_reactants": "O69–H108 formed, and O79–H108 parted"}, {"state": "the path's end", "is": "a minimum", "energy_eV": -1.47, "lengths_Å": {"H107–Br116": 1.45, "Mo112–O106": 1.79, "O106–H107": 3.75, "Mo112–Br116": 4.58}, "bonded_neighbours_Å": {"O106": "Mo112 1.79, Al75 1.81", "H107": "Br116 1.45", "Mo112": "O114 1.70, O113 1.71, O106 1.79, Br115 2.40", "Br116": "H107 1.45"}, "bader_charges_e": {"O106": -1.2, "H107": 0.25, "Mo112": 2.55, "Br116": -0.27}, "gap_eV": {"r²SCAN+rVV10": 3.22, "HSE06-D3(BJ)": 4.41}, "dipole_e_Å": -0.51, "other_bonds_since_the_reactants": "O69–H108 formed, and O79–H108 parted"}, {"state": "the surface after the step", "is": "a minimum", "lengths_Å": {"Mo112–O106": 1.79}, "bonded_neighbours_Å": {"O106": "Mo112 1.79, Al75 1.82", "Mo112": "O114 1.70, O113 1.71, O106 1.79, Br115 2.41"}, "bader_charges_e": {"O106": -1.19, "Mo112": 2.54}, "gap_eV": {"r²SCAN+rVV10": 3.19, "HSE06-D3(BJ)": 4.39}, "band_edges_from_the_vacuum_eV": {"r²SCAN+rVV10": {"highest_filled": -6.84, "lowest_empty": -3.65}, "HSE06-D3(BJ)": {"highest_filled": -7.72, "lowest_empty": -3.33}}, "dipole_e_Å": -0.34, "other_bonds_since_the_reactants": "O69–H108 formed, and O79–H108 parted"}, {"state": "the leaving gas", "is": "a molecule of HBr", "lengths_Å": {"H107–Br116": 1.42}, "bonded_neighbours_Å": {"H107": "Br116 1.42", "Br116": "H107 1.42"}, "bader_charges_e": {"H107": 0.13, "Br116": -0.13}, "homo_lumo_gap_eV": {"r²SCAN+rVV10": 6.8, "HSE06-D3(BJ)": 7.32}}], "vibrations_at_its_top": {"method": "r²SCAN+rVV10, harmonic, with imaginary wavenumbers written as negative", "moving_atoms": "H3Br2MoO5", "zero_point_energy_less_the_reactants_eV": -0.08, "wavenumbers_per_cm": [3703, 3146, 1274, 1195, 1008, 977, 915, 834, 811, 756, 754, 677, 515, 481, 458, 444, 401, 381, 342, 328, 239, 224, 196, 166, 111, 79, 78, 68, 56, 49, 27, 22, -401]}, "positions_Å": {"the saddle": "Al75 9.15 2.50 15.65; O106 10.22 2.57 17.17; H107 10.76 3.63 17.34; Mo112 11.59 1.37 17.70; O113 12.79 1.33 16.51; O114 10.87 -0.15 17.72; Br115 12.56 1.63 19.88; Br116 11.95 4.80 17.73", "the surface after the step": "Al75 9.14 2.49 15.65; O106 10.15 2.34 17.16; Mo112 11.48 1.22 17.58; O113 12.58 1.19 16.27; O114 10.87 -0.35 17.81; Br115 12.62 1.97 19.57"}, "notes_on_the_results": {"doubts": ["By the path's start, O79–H108 parted too. The energies include that."]}}, {"sort": "addition of the face's O–H to its oxo ligand", "equation": "O–H* + MoO₂Br₂ → O–MoOBr₂(OH)*", "reacting_bonds": {"where_the_path's_search_began": "at an OH bonded to two Al, with that group's own hydrogen, from a start that also touches an OH bonded to one Al", "bonds_to_form": ["H111–O114", "Mo112–O85"], "bonds_to_break": ["O85–H111"], "pairs_that_the_search_drew_together": ["Mo112–O109"]}, "outcome": "One saddle was found on the path.", "values": [{"quantity": "barrier, from the bound molecule to the highest saddle", "eV": {"r²SCAN+rVV10": 1.03, "HSE06-D3(BJ)": 1.15, "optB88-vdW": 0.89, "rev-vdW-DF2": 0.88, "ωB97M-V": 1.2}, "agreement": "The slab's 5 methods with dispersion span 0.32 eV, or 31% of r²SCAN+rVV10's value."}, {"quantity": "energy of the highest saddle, from the reactants apart", "eV": {"r²SCAN+rVV10": -0.71, "HSE06-D3(BJ)": -0.78, "optB88-vdW": -0.75, "rev-vdW-DF2": -0.54, "ωB97M-V": -0.59}, "agreement": "The slab's 5 methods with dispersion agree on the sign, and span 0.24 eV, or 34% of r²SCAN+rVV10's value."}, {"quantity": "reaction energy with all the products on the surface, from the reactants apart", "eV": {"r²SCAN+rVV10": -1.03, "HSE06-D3(BJ)": -1.1, "optB88-vdW": -0.99, "rev-vdW-DF2": -0.75, "ωB97M-V": -0.99}, "agreement": "The slab's 5 methods with dispersion agree on the sign, and span 0.35 eV, or 34% of r²SCAN+rVV10's value."}], "notes": ["HSE06-D3(BJ)'s values are less sure, since the program warned of the path's end (dispersion reference change)."], "states": [{"state": "the saddle", "is": "a saddle", "energy_eV": -0.71, "lengths_Å": {"H111–O114": 1.06, "Mo112–O85": 2.81, "O85–H111": 1.45, "Mo112–O109": 2.03}, "angles_deg": {"O85–H111–O114": 149, "H111–O85–Mo112": 52}, "imaginary_wavenumber_per_cm": 219, "bonded_neighbours_Å": {"O85": "Al83 1.79, Al73 1.83", "O109": "H110 0.96, Al73 2.00, Mo112 2.03", "H111": "O114 1.06", "Mo112": "O113 1.66, O114 1.82, O109 2.03, Br115 2.45, Br116 2.49", "O114": "H111 1.06, Mo112 1.82"}, "bader_charges_e": {"O85": -1.63, "O109": -1.26, "H111": 0.63, "Mo112": 2.49, "O114": -0.98, "sum over the atoms from the gas": -0.08}, "gap_eV": {"r²SCAN+rVV10": 1.29, "HSE06-D3(BJ)": 2.4}, "dipole_e_Å": -0.27, "other_bonds_since_the_reactants": "O74–Al83 parted"}, {"state": "the path's end", "is": "a minimum", "energy_eV": -1.03, "lengths_Å": {"H111–O114": 0.99, "Mo112–O85": 2.37, "O85–H111": 2.55, "Mo112–O109": 2.08}, "bonded_neighbours_Å": {"O85": "Al83 1.78, Al73 1.83, Mo112 2.37", "O109": "H110 0.96, Al73 1.95, Mo112 2.08", "H111": "O114 0.99", "Mo112": "O113 1.66, O114 1.85, O109 2.08, O85 2.37, Br115 2.41, Br116 2.52", "O114": "H111 0.99, Mo112 1.85"}, "bader_charges_e": {"O85": -1.64, "O109": -1.29, "H111": 0.65, "Mo112": 2.53, "O114": -1.05, "sum over the atoms from the gas": -0.08}, "gap_eV": {"r²SCAN+rVV10": 1.64, "HSE06-D3(BJ)": 2.73}, "dipole_e_Å": -0.39, "other_bonds_since_the_reactants": "O74–Al83 parted"}]}, {"sort": "scission of its Mo–Br bond", "equation": "MoO₂Br₂ → MoO₂Br* + Br*", "reacting_bonds": {"where_the_path's_search_began": "with the molecule's Mo brought to an O atom bonded to three Al, and its Br to an Al atom bonded to four O, across the bond between those", "bonds_to_form": ["Mo112–O77", "Br115–Al84"], "bonds_to_break": ["Mo112–Br115"], "bonds_free_to_break_or_stay": ["O77–Al84"]}, "outcome": "One saddle was found on the path. The product has a lower form, which a learned potential found and DFT relaxed, and the way to it wasn't calculated. The reaction energy is that form's.", "doubts": ["Some of these results are doubtful; see the notes after them."], "values": [{"quantity": "barrier, from the bound molecule to the highest saddle", "eV": {"r²SCAN+rVV10": 1.26, "HSE06-D3(BJ)": 1.32, "optB88-vdW": 1.28, "rev-vdW-DF2": 1.27}, "agreement": "The slab's 4 methods with dispersion span 0.06 eV, or 5% of r²SCAN+rVV10's value."}, {"quantity": "energy of the highest saddle, from the reactants apart", "eV": {"r²SCAN+rVV10": -0.48, "HSE06-D3(BJ)": -0.61, "optB88-vdW": -0.35, "rev-vdW-DF2": -0.15}, "agreement": "The slab's 4 methods with dispersion agree on the sign, and span 0.46 eV, or 96% of r²SCAN+rVV10's value."}, {"quantity": "reaction energy with all the products on the surface, from the reactants apart", "eV": {"r²SCAN+rVV10": -1.58, "HSE06-D3(BJ)": -1.79, "optB88-vdW": -1.39, "rev-vdW-DF2": -1.2}, "agreement": "The slab's 4 methods with dispersion agree on the sign, and span 0.59 eV, or 37% of r²SCAN+rVV10's value."}], "states": [{"state": "the saddle", "is": "a saddle", "energy_eV": -0.48, "lengths_Å": {"Mo112–O77": 2.9, "Br115–Al84": 3.66, "Mo112–Br115": 4.15, "O77–Al84": 1.81}, "angles_deg": {"Br115–Mo112–O77": 130, "Al84–O77–Mo112": 108, "Mo112–Br115–Al84": 143, "O77–Al84–Br115": 140}, "imaginary_wavenumber_per_cm": 38, "bonded_neighbours_Å": {"O77": "Al84 1.81, Al75 1.86, Al63 1.93", "Al84": "O103 1.73, O87 1.79, O77 1.81, O100 1.82", "Mo112": "O114 1.68, O113 1.69, O106 1.97, Br116 2.35", "Br115": "none"}, "bader_charges_e": {"O77": -1.68, "Al84": 2.58, "Mo112": 2.49, "Br115": -0.72, "sum over the atoms from the gas": -0.18}, "gap_eV": {"r²SCAN+rVV10": 0.83, "HSE06-D3(BJ)": 1.42}, "dipole_e_Å": -0.51, "other_bonds_since_the_reactants": "O69–H108 and O106–Mo112 formed, and O79–H108 parted"}, {"state": "the settled product", "bonded_neighbours_Å": {"O77": "Al75 1.91, Al63 1.97, Mo112 1.92", "Al84": "O103 1.71, O87 1.78, O100 1.85, Br115 2.30", "Mo112": "O114 1.70, O113 1.71, O77 1.92, O106 2.12, Br116 2.48", "Br115": "Al84 2.30"}, "bader_charges_e": {"O77": -1.37, "Al84": 2.54, "Mo112": 2.6, "Br115": -0.79}, "gap_eV": {"r²SCAN+rVV10": 2.56, "HSE06-D3(BJ)": 3.78}, "dipole_e_Å": -0.74}], "notes_on_the_results": {"doubts": ["By the path's start, O79–H108 parted too. The energies include that."]}}], "rates": {"about": "Rates are by transition-state theory, from each named method's energies on r²SCAN+rVV10's structures, with a value for each temperature. The spread is the range of the methods' logarithms. rev-vdW-DF2 and optB88-vdW are close kin, so their agreement shows little. Gases are ideal, with their translation, rigid rotation, symmetry number and spin. Calculated vibrations are r²SCAN+rVV10's harmonic ones, of the whole molecule and of the surface's light atoms that it engages. A small imaginary one counts as real, and any under 50 cm⁻¹ is raised to that. Estimated vibrations come from a rule of ours, which turns a gas's rigid motions into soft vibrations and is fitted to calculated ones, so their prefactors are only typical ones. On 919 calculated states, most of them outside that fit, it misses the free energy's thermal part by 12% on average (about 13-fold in a rate at 280 °C), and by far more with bulky ligands, so it's shifted to match a like calculated state where there is one. Every site is taken to cover 0.2 nm², to match the calculated one, to ignore its neighbours and to trap each molecule that strikes it while it's empty. Desorption follows from that by detailed balance. “At once” marks a constant over kT/h, about 10¹³ s⁻¹, where this theory fails and no spread is given. A reaction's rate is how fast an unreacted site is converted for good, if that were its only reaction. A product can fall back until its by-product leaves, or until a further step uses it up, which is assumed to take a second. Only the time that a site spends unreacted is counted, so a rate can exceed that step's. The rate includes the wait for a molecule, so it can't exceed the collisions, and methods that all reach that limit may still differ on the barrier. Tunnelling, other conformers and a weakly bound molecule's free gliding are left out, so the spread isn't the whole error. These are single steps on an ideal face, and not rates of growth.", "celsius": [150, 250, 350, 450], "gas_pressure_Pa": 10, "log10_collisions_with_a_site_per_second": [4.2, 4.1, 4.1, 4.1], "the_whole_molecule": {"vibrations": "calculated", "entropy_of_adsorption_J_per_mol_K_at_250_C_and_1_bar": -200, "desorption": {"log10_prefactor_per_second_at_250_C": 18.3, "arrhenius_activation_energy_eV_at_250_C": {"r²SCAN+rVV10": 1.6, "rev-vdW-DF2": 1.28, "optB88-vdW": 1.5, "HSE06-D3(BJ)": 1.79, "ωB97M-V": 1.66}, "log10_rate_constant_per_second": {"r²SCAN+rVV10": [-0.7, 3.0, 5.4, 7.2], "rev-vdW-DF2": [3.1, 6.0, 8.0, 9.4], "optB88-vdW": [0.5, 3.9, 6.2, 7.9], "HSE06-D3(BJ)": [-3.0, 1.1, 3.8, 5.8], "ωB97M-V": [-1.4, 2.4, 4.9, 6.7], "spread": [6.1, 4.9, 4.2, 3.6]}}, "log10_share_of_sites_taken_if_it_did_not_react": {"r²SCAN+rVV10": [0.0, 0.0, -1.3, -3.1], "rev-vdW-DF2": [0.0, -1.9, -3.9, -5.3], "optB88-vdW": [0.0, -0.2, -2.1, -3.8], "HSE06-D3(BJ)": [0.0, 0.0, -0.2, -1.8], "ωB97M-V": [0.0, 0.0, -0.9, -2.7], "spread": [0.0, 1.9, 3.7, 3.5]}}, "reactions": [{"equation": "O–H* + MoO₂Br₂ → O–MoO₂Br* + HBr", "vibrations": "calculated", "over_its_transition_state_from_the_bound_molecule": {"log10_prefactor_per_second_at_250_C": 13.3, "arrhenius_activation_energy_eV_at_250_C": {"r²SCAN+rVV10": 0.58, "rev-vdW-DF2": 0.53, "optB88-vdW": 0.55, "HSE06-D3(BJ)": 0.64, "ωB97M-V": 0.74}, "log10_rate_constant_per_second": {"r²SCAN+rVV10": [6.4, 7.7, 8.6, 9.3], "rev-vdW-DF2": [7.0, 8.2, 9.1, 9.7], "optB88-vdW": [6.7, 8.0, 8.8, 9.5], "HSE06-D3(BJ)": [5.7, 7.2, 8.2, 8.9], "ωB97M-V": [4.5, 6.2, 7.3, 8.2], "spread": [2.5, 2.0, 1.8, 1.5]}}, "log10_reverse_rate_constant_per_second": {"r²SCAN+rVV10": [7.8, 8.7, 9.4, 9.8], "rev-vdW-DF2": [7.2, 8.3, 9.0, 9.5], "optB88-vdW": [7.0, 8.1, 8.8, 9.4], "HSE06-D3(BJ)": [7.4, 8.4, 9.1, 9.6], "ωB97M-V": [6.4, 7.6, 8.4, 9.0], "spread": [1.4, 1.1, 1.0, 0.8]}, "desorption_of_its_by_product": {"log10_prefactor_per_second_at_250_C": 15.0, "arrhenius_activation_energy_eV_at_250_C": {"r²SCAN+rVV10": 0.43, "rev-vdW-DF2": 0.37, "optB88-vdW": 0.45, "HSE06-D3(BJ)": 0.48, "ωB97M-V": 0.4}, "log10_rate_constant_per_second": {"r²SCAN+rVV10": [9.8, 10.8, 11.5, 11.9], "rev-vdW-DF2": [10.5, 11.4, 11.9, 12.3], "optB88-vdW": [9.6, 10.6, 11.3, 11.8], "HSE06-D3(BJ)": [9.2, 10.4, 11.1, 11.6], "ωB97M-V": [10.2, 11.1, 11.7, 12.2], "spread": [1.3, 1.0, 0.8, 0.7]}}, "log10_chance_that_a_colliding_molecule_reacts_before_it_leaves": {"r²SCAN+rVV10": [0.0, 0.0, 0.0, 0.0], "rev-vdW-DF2": [0.0, 0.0, 0.0, -0.2], "optB88-vdW": [0.0, 0.0, 0.0, 0.0], "HSE06-D3(BJ)": [0.0, 0.0, 0.0, 0.0], "ωB97M-V": [0.0, 0.0, 0.0, 0.0], "spread": [0.0, 0.0, 0.0, 0.2]}, "log10_rate_per_site_per_second_if_it_were_the_only_reaction": {"r²SCAN+rVV10": [4.2, 4.1, 4.1, 4.1], "rev-vdW-DF2": [4.2, 4.1, 4.1, 3.9], "optB88-vdW": [4.2, 4.1, 4.1, 4.1], "HSE06-D3(BJ)": [4.2, 4.1, 4.1, 4.1], "ωB97M-V": [4.0, 4.1, 4.1, 4.0], "spread": [0.2, 0.0, 0.0, 0.2]}}, {"equation": "O–H* + MoO₂Br₂ → O–MoOBr₂(OH)*", "note": "By r²SCAN+rVV10 at 150 °C its product mostly falls back, so its rate rests on the assumed further step, and would be higher if that is quicker.", "vibrations": "calculated and estimated", "over_its_transition_state_from_the_bound_molecule": {"log10_prefactor_per_second_at_250_C": 13.3, "log10_rate_constant_per_second": {"r²SCAN+rVV10": [2.0, 4.2, 5.7, 6.7], "rev-vdW-DF2": [3.8, 5.6, 6.8, 7.7], "optB88-vdW": [3.7, 5.5, 6.8, 7.7], "HSE06-D3(BJ)": [0.6, 3.0, 4.7, 5.9], "ωB97M-V": [-0.1, 2.5, 4.2, 5.5], "spread": [3.9, 3.1, 2.6, 2.2]}}, "log10_rate_per_site_per_second_if_it_were_the_only_reaction": {"r²SCAN+rVV10": [-6.7, -5.4, -5.8, -7.0], "rev-vdW-DF2": [-6.3, -6.9, -8.1, -8.9], "optB88-vdW": [-6.0, -5.0, -6.1, -7.2], "HSE06-D3(BJ)": [-8.3, -6.6, -5.7, -6.5], "ωB97M-V": [-8.0, -6.4, -6.2, -7.3], "spread": [2.3, 1.9, 2.4, 2.4]}}, {"equation": "MoO₂Br₂ → MoO₂Br* + Br*", "note": "By r²SCAN+rVV10 at 250 °C its product mostly falls back, so its rate rests on the assumed further step, and would be higher if that is quicker.", "vibrations": "calculated and estimated", "over_its_transition_state_from_the_bound_molecule": {"log10_prefactor_per_second_at_250_C": 13.3, "log10_rate_constant_per_second": {"r²SCAN+rVV10": [-0.8, 1.9, 3.8, 5.1], "rev-vdW-DF2": [-0.9, 1.8, 3.7, 5.0], "optB88-vdW": [-1.0, 1.7, 3.6, 4.9], "HSE06-D3(BJ)": [-1.5, 1.4, 3.3, 4.7], "spread": [0.7, 0.5, 0.5, 0.4]}}, "log10_rate_per_site_per_second_if_it_were_the_only_reaction": {"r²SCAN+rVV10": [-0.9, -0.2, -1.4, -3.2], "rev-vdW-DF2": [-1.2, -2.6, -4.5, -5.8], "optB88-vdW": [-1.4, -1.1, -2.9, -4.4], "HSE06-D3(BJ)": [-1.5, 0.0, -0.2, -1.7], "spread": [0.6, 2.6, 4.3, 4.1]}}]}, "notes_on_the_results": {"doubts": ["One of the face's protons moved to, or well towards, another atom under the bound molecule. The binding includes that, and no barrier to it was searched for.", "D3's coefficients for Mo switch near these structures, by a step of about 0.10 eV for each such atom, so HSE06-D3(BJ)'s values are less sure."]}, "run_times": ["placing of the adsorbate's starts, by geometry alone: 2 s on 4 vCPUs (AMD EPYC).", "relaxations with a learned potential, and not DFT, 2 runs (116 atoms): 1 to 30 s each on one shared H100.", "anneals by molecular dynamics, and relaxations with a learned potential, and not DFT, 4 runs (114 to 116 atoms): 28 to 57 s each on one shared H100.", "search for poses with the learned potential PET-MAD-S 1.6.0 and D3 (116 atoms): 1,825 s on 16 vCPUs (AMD EPYC).", "r²SCAN+rVV10 relaxation, with the learned potential PET-MAD choosing the steps, 15 runs (111 to 116 atoms): 35 to 139 s each on 16 vCPUs (AMD EPYC, Intel Xeon).", "r²SCAN+rVV10 single point, with a search for lower electronic states, 19 runs (111 to 116 atoms): 31 to 271 s each on 16 vCPUs (AMD EPYC, Intel Xeon).", "r²SCAN+rVV10 relaxation of a molecule in the DFT code, with the learned potential PET-MAD choosing the steps, 2 runs (2 to 5 atoms): 19 to 36 s each on 8 vCPUs (AMD EPYC, Intel Xeon).", "r²SCAN+rVV10 single point of a molecule in the DFT code, with a search for lower electronic states, 2 runs (2 to 5 atoms): 35 to 58 s each on 8 vCPUs (Intel Xeon).", "search for the step's paths with the learned potential PET-MAD and D3(BJ), 3 runs (116 atoms): 4,451 to 7,584 s each on 16 vCPUs (AMD EPYC).", "first guesses at the step's saddles with the learned potential PET-MAD and D3(BJ), 3 runs (116 atoms): 400 to 558 s each on 16 vCPUs (Intel Xeon).", "searches for saddles and their ends with a learned potential, and not DFT, 9 runs (116 atoms): 14 to 384 s each on one shared H100.", "turning groups about their bonds, with no energies, 3 runs: 2 s each on 4 vCPUs (AMD EPYC).", "checks of the proposed structures with the learned potential PET-MAD and D3(BJ), 3 runs (116 atoms): 497 to 844 s each on 8 vCPUs (AMD EPYC).", "r²SCAN+rVV10 search for saddles and their ends in the DFT code, with the learned potential PET-MAD choosing the steps, 3 runs (116 atoms): 693 to 2,761 s each on 32 vCPUs (AMD EPYC, Intel Xeon).", "rev-vdW-DF2 single point of a molecule in the DFT code, with a search for lower electronic states, 2 runs (2 to 5 atoms): 11 to 26 s each on 8 vCPUs (AMD EPYC).", "optB88-vdW single point of a molecule in the DFT code, with a search for lower electronic states, 2 runs (2 to 5 atoms): 11 to 45 s each on 8 vCPUs (AMD EPYC, Intel Xeon).", "HSE06-D3(BJ) single point of a molecule in the DFT code, with a search for lower electronic states, 2 runs (2 to 5 atoms): 12 to 53 s each on 8 vCPUs (AMD EPYC, Intel Xeon).", "ωB97M-V single point of a molecule in the DFT code, with a search for lower electronic states, 2 runs (2 to 5 atoms): 28 to 70 s each on 8 vCPUs (AMD EPYC).", "rev-vdW-DF2 single point, with a search for lower electronic states, 3 runs (111 to 116 atoms): 30 to 51 s each on 16 vCPUs (AMD EPYC, Intel Xeon).", "optB88-vdW single point, with a search for lower electronic states, 3 runs (111 to 116 atoms): 39 to 121 s each on 16 vCPUs (AMD EPYC, Intel Xeon).", "HSE06-D3(BJ) single point, with a search for lower electronic states (111 atoms): 14 s on one H200.", "ωB97M-V single point, with a search for lower electronic states (111 atoms): 23 s on one H200.", "rev-vdW-DF2 single points on 4 structures in the DFT code, with a search for lower electronic states (116 atoms): 378 s on 16 vCPUs (Intel Xeon).", "optB88-vdW single points on 4 structures in the DFT code, with a search for lower electronic states (116 atoms): 127 s on 16 vCPUs (AMD EPYC).", "HSE06-D3(BJ) single points on 4 structures in the DFT code, with a search for lower electronic states (116 atoms): 1,545 s on 16 vCPUs (Intel Xeon).", "ωB97M-V single points on 4 structures in the DFT code, with a search for lower electronic states (116 atoms): 2,040 s on 16 vCPUs (AMD EPYC).", "rev-vdW-DF2 single points on 3 structures in the DFT code, with a search for lower electronic states, 2 runs (116 atoms): 134 to 135 s each on 16 vCPUs (AMD EPYC).", "optB88-vdW single points on 3 structures in the DFT code, with a search for lower electronic states, 2 runs (116 atoms): 100 to 305 s each on 16 vCPUs (AMD EPYC, Intel Xeon).", "HSE06-D3(BJ) single points on 3 structures in the DFT code, with a search for lower electronic states, 2 runs (116 atoms): 622 to 1,020 s each on 16 vCPUs (AMD EPYC).", "ωB97M-V single points on 3 structures in the DFT code, with a search for lower electronic states (116 atoms): 2,519 s on 16 vCPUs (Intel Xeon).", "HSE06-D3(BJ) single point, with a search for lower electronic states, 2 runs (116 atoms): 155 to 240 s each on 16 vCPUs (AMD EPYC, Intel Xeon).", "ωB97M-V single point, with a search for lower electronic states, 2 runs (116 atoms): 655 to 1,400 s each on 16 vCPUs (AMD EPYC, Intel Xeon).", "r²SCAN+rVV10 force constants by finite differences in the DFT code, 13 runs (111 to 116 atoms): 160 to 733 s each on 16 vCPUs (AMD EPYC, Intel Xeon).", "r²SCAN+rVV10 force constants by finite differences in the DFT code, 2 runs (2 to 5 atoms): 41 to 104 s each on 8 vCPUs (AMD EPYC, Intel Xeon).", "r²SCAN+rVV10 search for saddles and their ends in the DFT code, with the learned potential PET-MAD choosing the steps (116 atoms): 1,176 s on 16 vCPUs (Intel Xeon)."]}